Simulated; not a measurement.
{"formula": "SbSe", "space_group": "Imm2", "property": "Seebeck coefficient against doping and temperature", "of": {"carriers": "holes"}, "method": {"name": "Boltzmann equation at a constant relaxation time, on r²SCAN's bands with spin–orbit coupling and without rVV10", "program": "The DFT code and BoltzTraP2 26.3.1", "known_error": "In our tests on six undoped semimetals at 300 K, it had the wrong sign in four, and missed the measured coefficients by 9 to 177 μV/K. In later tests with the DFT code on ScAs and WSi₂, whose bands overlap by over 1 eV, it had the right signs, and missed their small coefficients by up to 7 μV/K. In our tests on 18 doped crystals with gaps under 1 eV in r²SCAN, it missed 76 measured coefficients by 24 μV/K in the median, and nine in ten by under 100."}, "notes": ["BoltzTraP2 interpolated the bands from 779 k-points that symmetry leaves distinct, and misses further points near the edges by about 2 meV.", "Each mass is that of one parabolic band with as many holes and the same conductivity or Seebeck coefficient. Those are of the holes alone, and count the undoped crystal's own among them.", "The values without an axis are for grains of all orientations side by side.", "While one sign of carrier conducts, the coefficient depends on how the relaxation time changes with energy, and not on its length. The second set of values has scattering in proportion to the density of states, which in doped crystals missed measurements by more, nearly always falling short, and sometimes had the wrong sign. Among undoped semimetals it had the measured sign in CoSi, NbP, NbAs, TaAs and ScAs, but on r²SCAN's bands not in Fe₂VAl.", "Doping only moves the Fermi level in the static crystal's bands, which is crude at 10²¹ per cm³. Phonon drag and polarons are left out, and whether the crystal can be so doped or so heated isn't calculated."], "caution": "Some of these results are doubtful; see the notes after them.", "values": {"net_doping_per_cm3": [1e+18, 1e+19, 1e+20, 1e+21], "seebeck_coefficient_microvolt_per_K": {"300 K": [41, 70, 110, 43], "600 K": [5, 22, 122, 77], "900 K": [-18, -8, 73, 102]}, "seebeck_coefficient_with_scattering_by_density_of_states_microvolt_per_K": {"300 K": [-32, -17, 73, 11], "600 K": [-22, -16, 40, 21], "900 K": [-28, -25, 6, 33]}, "seebeck_coefficient_by_axis_microvolt_per_K": {"a": {"300 K": [28, 67, 132, 46], "600 K": [-30, -8, 130, 81], "900 K": [-54, -44, 54, 106]}, "b": {"300 K": [93, 103, 91, 40], "600 K": [125, 131, 142, 74], "900 K": [152, 155, 166, 102]}, "c": {"300 K": [32, 59, 96, 40], "600 K": [10, 24, 106, 71], "900 K": [-6, 2, 69, 95]}}, "conductivity_over_relaxation_time_1e18_per_ohm_m_s": {"300 K": [4.1, 4.4, 12, 95], "600 K": [10, 10, 14, 91], "900 K": [20, 20, 21, 86]}, "conductivity_over_relaxation_time_by_axis_1e18_per_ohm_m_s": {"a": {"300 K": [4.4, 4.6, 14, 150], "600 K": [14, 14, 20, 150], "900 K": [32, 32, 33, 140]}, "b": {"300 K": [2.1, 2.4, 6.0, 40], "600 K": [3.5, 3.7, 6.5, 38], "900 K": [5.5, 5.6, 7.8, 36]}, "c": {"300 K": [5.8, 6.1, 15, 92], "600 K": [12, 12, 17, 88], "900 K": [21, 21, 23, 83]}}, "undoped_seebeck_coefficient_microvolt_per_K": {"300 K": 37, "600 K": 3, "900 K": -19}, "undoped_seebeck_coefficient_with_scattering_by_density_of_states_microvolt_per_K": {"300 K": -34, "600 K": -23, "900 K": -29}, "undoped_seebeck_coefficient_by_axis_microvolt_per_K": {"a": {"300 K": 23, "600 K": -32, "900 K": -55}, "b": {"300 K": 91, "600 K": 125, "900 K": 152}, "c": {"300 K": 28, "600 K": 8, "900 K": -7}}, "undoped_conductivity_over_relaxation_time_1e18_per_ohm_m_s": {"300 K": 4.1, "600 K": 10, "900 K": 20}, "undoped_conductivity_over_relaxation_time_by_axis_1e18_per_ohm_m_s": {"a": {"300 K": 4.4, "600 K": 14, "900 K": 32}, "b": {"300 K": 2.1, "600 K": 3.5, "900 K": 5.5}, "c": {"300 K": 5.7, "600 K": 12, "900 K": 21}}, "undoped_carriers_of_each_sign_per_cm3": {"300 K": 1.8e+19, "600 K": 4.4e+19, "900 K": 8.7e+19}, "fermi_level_below_the_valence_band_top_eV": {"300 K": [0.02, 0.03, 0.09, 0.33], "600 K": [0.01, 0.01, 0.07, 0.32], "900 K": [0.0, 0.0, 0.05, 0.3]}, "conductivity_mass_in_electron_masses": {"300 K": [0.27, 0.27, 0.25, 0.3], "600 K": [0.26, 0.26, 0.26, 0.31], "900 K": [0.28, 0.28, 0.28, 0.33]}, "seebeck_mass_in_electron_masses": {"300 K": [1.0, 1.0, 0.99, 1.4], "600 K": [1.0, 1.0, 1.0, 1.3], "900 K": [1.1, 1.1, 1.1, 1.3]}, "highest_power_factor_over_relaxation_time_1e10_W_per_m_K2_s": {"300 K": 19, "600 K": 56, "900 K": 90}, "doping_at_that_power_factor_per_cm3": {"300 K": 8e+20, "600 K": 7e+20, "900 K": 8e+20}, "seebeck_coefficient_at_that_power_factor_microvolt_per_K": {"300 K": 50, "600 K": 89, "900 K": 111}, "with_a_coefficient_of_at_least_100_microvolt_per_K": {"highest_power_factor_over_relaxation_time_1e10_W_per_m_K2_s": {"300 K": 14, "600 K": 54}, "doping_at_that_power_factor_per_cm3": {"300 K": 1e+20, "600 K": 5e+20}, "seebeck_coefficient_at_that_power_factor_microvolt_per_K": {"300 K": 106, "600 K": 101}}, "overlap_of_these_bands_eV": 0.07}, "structure": {"cell": {"a": 3.934, "b": 14.348, "c": 4.164}, "sites": [["Sb", "4d", 0, 0.103, 0], ["Se", "4d", 0, 0.3623, 0.0863]], "relaxed_in": "r²SCAN+rVV10", "starting_structure": "a calculated one from the Alexandria database"}, "ground_state": {"method": "r²SCAN+rVV10", "program": "dft", "energy_above_hull_meV_per_atom": 93, "magnetic_order": "none"}, "notes_on_the_results": {"notes": ["The undoped crystal's own electrons and holes change the coefficient by 10 μV/K or more up to 10²⁰ per cm³ at 300 K, up to 10²⁰ at 600 K and up to 10²⁰ at 900 K, and the second set's often at heavier doping and lower temperature too. Those values, of which some even have their sign reversed, hang on the overlap, and on giving electrons and holes the same relaxation time. r²SCAN can close a real gap. HSE06 gives these bands a gap of 0.02 eV.", "The bands have an overlap of 0.07 eV, against an overlap of 0.08 eV without spin–orbit coupling. A narrow gap or an overlap can change much with the method, and these results with it.", "Within 0.3 eV of their top, the valence bands have maxima at Γ (one valley), at the zone-boundary point k = (0, 0.5, 0.5) (2 valleys, 0.03 eV lower), at a point near k = (0.19, 0.01, 0.26) (4 valleys, in one spin–orbit branch, 0.20 eV lower), at a point near k = (0.02, 0.01, 0.53) (2 valleys, in one spin–orbit branch, 0.24 eV lower) and further off at other points. Here k is in the reciprocal axes of the conventional cell. Valleys with a barrier of under 15 meV between them count as one. Where the coupling parts the spins, a valley that is named for a point may lie beside it.", "If the real crystal has a gap, even HSE06 may leave it too narrow or closed, since the structure was relaxed without one, which can move the bonds that set it.", "The undoped values hang on the overlap, and the coefficient above all on the assumption that electrons and holes have the same relaxation time. At 300 and 600 K the two sets disagree even in its sign, so the bands alone don't settle it.", "The highest power factor is sought among the dopings of 10¹⁷ to 10²¹ per cm³ that give the coefficient the carriers' own sign, and leave the Fermi level within 0.5 eV of the overlap. At 300 and 600 K its coefficient is under 100 μV/K in size, so the carriers' own conduction of heat would leave a poor thermoelectric.", "The remaining notes are on the crystal's structure and ground state.", "Another structure of this formula, one built by analogy with a form of BiSe, in space group P-3m1, whose strongest bonds, judged by their lengths, form layers, lies 71 meV per atom below the crystal.", "The ground state's bands, in r²SCAN+rVV10, touch or overlap only slightly, and that functional can close a real gap."]}, "run_times": {"this_property": ["r²SCAN single point, 2 runs (4 atoms): 9 s (72 k-points) and 67 s (1,944 k-points) on 4 vCPUs (Intel Xeon).", "r²SCAN single point with band energies, 3 runs (4 atoms, 392 k-points): from 15 s (bands at 15 k-points) to 59 s (bands at 327 k-points) on 4 vCPUs (Intel Xeon), summing to 1.7 min.", "r²SCAN single point with band energies (4 atoms, 392 k-points, bands at 1,009 k-points): 29 s on 16 vCPUs (Intel Xeon).", "r²SCAN+SOC single point with band energies, 4 runs (4 atoms, 480 k-points): from 9 s (bands at 65 k-points) to 66 s (bands at 220 k-points) on 16 vCPUs, summing to 2.5 min.", "BoltzTraP2, band interpolation and Boltzmann transport (4 atoms, 10 bands, 779 irreducible k-points): 37 s on 4 vCPUs (AMD EPYC).", "BoltzTraP2, band interpolation and search for valleys (4 atoms, 10 bands, 779 irreducible k-points): 34 s on 4 vCPUs (AMD EPYC).", "Together these used 64 vCPU-minutes."]}}